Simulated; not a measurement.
{"formula": "AuSb3S", "space_group": "P2_1/m", "property": "relaxed structure and formation energy", "method": {"name": "r²SCAN+rVV10", "program": "our DFT code"}, "notes": ["The values with spin–orbit coupling rest on a further run, with no atom moved. All the others leave it out. In our tests on six compounds, our DFT code and VASP differed by 0.01 eV per atom on average in the coupling's effect on the formation energy.", "The hull is built from a list of measured and predicted phases of these elements, in the same method. Most of those were relaxed by a learned potential and then loosely by DFT, which in a few left the potential's cell as it was.", "In our tests the cohesive energies of 22 transition metals missed by 0.4 eV per atom on average, and a compound carries its elements' errors in proportion.", "The states at the Fermi level are averaged over about 0.1 eV.", "A label such as Sb1 counts that element's sites, in the structure's order.", "The formation energy is relative to fcc Au, rhombohedral Sb and orthorhombic S₈.", "Our list of phases has no other structure of this formula, so none was compared."], "values": {"formation_energy_eV_per_atom": -0.031, "energy_above_hull_meV_per_atom": 109, "cohesive_energy_eV_per_atom": 3.09, "band_gap_eV": 0.0, "states_at_fermi_level_per_eV_per_atom": 0.16, "unenhanced_sommerfeld_coefficient_mJ_per_K2_per_mol_of_atoms": 0.38, "density_g_per_cm3": 7.89, "volume_Å3_per_atom": 25.0, "magnetic_order": "none", "formation_energy_with_spin_orbit_eV_per_atom": -0.041, "band_gap_with_spin_orbit_eV": 0.0, "states_at_fermi_level_with_spin_orbit_per_eV_per_atom": 0.17, "dimensions_of_bonding": 3, "is_polar": false, "nearest_neighbours_Å": {"Sb–S": 2.58, "Au–Sb": 2.72}, "neighbours": {"Au": "6 Sb (2 at 2.72, 2 at 2.77 and 2 at 2.80 Å) [octahedron, angles 79 to 100°]", "Sb1": "2 S at 2.66 Å, 1 Au at 2.72 Å and 3 Sb (2 at 3.18 and 1 at 3.23 Å)", "Sb2": "3 Au (1 at 2.72 and 2 at 2.77 Å) and 2 S at 3.33 Å [1 more S at 3.51 Å]", "Sb3": "1 S at 2.58 Å and 2 Au at 2.80 Å", "S": "5 Sb (1 at 2.58, 2 at 2.66 and 2 at 3.33 Å) [SSb₅ square pyramid]"}, "lowest_mixture_of_other_formulas": [{"formula": "AuSb2", "space_group": "Pa-3", "share_of_atoms": 0.6, "formation_energy_eV_per_atom": -0.055, "structure_is_from": "the Materials Project"}, {"formula": "Sb2S3", "space_group": "Pnma", "share_of_atoms": 0.333, "formation_energy_eV_per_atom": -0.319, "structure_is_from": "the Materials Project"}, {"formula": "Sb", "share_of_atoms": 0.067}], "energy_above_that_mixture_meV_per_atom": 109}, "structure": {"cell": {"a": 6.833, "b": 4.227, "c": 8.842, "beta": 101.79}, "sites": [["Au", "2e", 0.1533, 0.25, 0.1961], ["Sb", "2e", 0.5295, 0.25, 0.3723], ["Sb", "2e", 0.7947, 0.25, 0.994], ["Sb", "2e", 0.9447, 0.25, 0.6249], ["S", "2e", 0.3213, 0.25, 0.7474]], "relaxed_in": "r²SCAN+rVV10", "before_relaxation": {"source": "a calculated one from the Alexandria database", "space_group": "P2_1/m", "cell": {"a": 6.901, "b": 4.302, "c": 8.898, "beta": 101.47}, "sites": [["Au", "2e", 0.1562, 0.25, 0.1966], ["Sb", "2e", 0.5334, 0.25, 0.3703], ["Sb", "2e", 0.7966, 0.25, 0.9964], ["Sb", "2e", 0.9446, 0.25, 0.6254], ["S", "2e", 0.3221, 0.25, 0.7515]]}}, "notes_on_the_results": {"notes": ["DFT reaches this structure both by itself and after a learned potential has taken the relaxation's first steps. No distortion of lower symmetry was looked for, except any that an order of spins or orbitals brings, so the crystal may be unstable against one.", "No moments survive from a start with parallel spins.", "It has no gap, as the valence and conduction bands overlap, by at least 0.45 eV.", "With spin–orbit coupling it has no gap, as the valence and conduction bands overlap by at least 0.35 eV. Without it there is none, as they overlap by at least 0.45 eV. The two overlaps come from different k-points, so a change in them needn't all be the coupling's."], "on_the_method": {"known_error": "On compounds with a large volume per atom in our tests, it missed measured formation enthalpies by 0.06 eV per atom and volumes by 1.7% on average. Its competing phases and elements may have used any of our builds. Put on one zero, their energies agreed within 0.13 meV per atom in nine of ten, but about one magnetic run in fifty ended in another state."}}, "run_times": {"relaxation_and_ground_state": ["The learned potential PET-MAD, first guess at the structure, which DFT may not use (10 atoms): 14 s on 4 vCPUs (AMD EPYC).", "Our DFT code, r²SCAN+rVV10 single point, 3 runs (10 atoms): from 12 s to 14 s (both of those: 36 k-points, spin-polarised) on 4 vCPUs (AMD EPYC), summing to 38 s.", "Our DFT code, r²SCAN+rVV10 single point, 2 runs (10 atoms): 9 s (120 k-points, spin-polarised, light settings) and 15 s (320 k-points) on 16 vCPUs (AMD EPYC).", "Our DFT code, r²SCAN+rVV10 relaxation, 2 runs (10 atoms): 8 s (60 k-points, 6 steps) and 29 s (150 k-points, 12 steps) on 16 vCPUs (AMD EPYC).", "Our DFT code, r²SCAN+rVV10 single point with band energies, 3 runs (10 atoms, 180 k-points): from 9 s (bands at 34 k-points) to 17 s (bands at 232 k-points) on 16 vCPUs (AMD EPYC), summing to 39 s.", "Our DFT code, r²SCAN+rVV10 single point with density of states (10 atoms, 80 k-points, 640-point k-mesh for the density of states): 10 s on 16 vCPUs (AMD EPYC).", "Our DFT code, r²SCAN+rVV10+SOC single point with density of states (10 atoms, 80 k-points, 640-point k-mesh for the density of states): 35 s on 16 vCPUs (AMD EPYC).", "Our DFT code, r²SCAN+rVV10+SOC single point with band energies (10 atoms, 80 k-points, bands at 16 k-points): 12 s on 16 vCPUs (AMD EPYC).", "Together these used 45 vCPU-minutes."]}}